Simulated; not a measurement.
{"series": "Responses to fields and strains: HfO2 with 2n Y on cation sites and n anion vacancies, in a cell of 32 formula units, with the dopants filling adjacent cation planes in turn, normal to the polar phase's c axis, stress-free", "what_changes": "the number n", "about": "These values are gathered from the members' own records, and the series may have further members that aren't given here. A pair of members is compared in the methods that have both. The methods disagree on it if two put it in opposite orders, each by more than any stated margin, and it's otherwise too close to tell if one is within that margin. Signs are counted likewise. A percentage is null where the mean size is within the margin. Agreement between methods doesn't show that they're right.", "quantities": [{"quantity": "the polar phase's mean static permittivity", "methods_and_checks": ["DFT, for one domain at 0 K, from structures that the learned potential PET-MAD proposed. Each functional has its own relaxations. Against measurements, the static permittivity of stress-free cells in r²SCAN+rVV10 had errors of −31 to +145% (8 values) in HfO2 and its alloys and −11 to +27% (6 values) in ZrO2 and its alloys."], "members": [{"member": "n = 0 (Hf32O64)", "r²SCAN+rVV10": 20.9, "r²SCAN": 21.6, "PBEsol": 22.3, "LDA": 21.1, "HSE06": 20.8}, {"member": "n = 1 (Hf30Y2O63)", "r²SCAN+rVV10": 21.2, "r²SCAN": 21.9, "PBEsol": 22.5, "LDA": 21.4, "HSE06": 21.1}, {"member": "n = 2 (Hf28Y4O62)", "note": "Its own record lists a doubt. Of two searches for the stress-free polar phase, before any neutral vacancy was added, the less distorted cell was kept, which lay 11% of the way to another phase or variant. The other, at 40%, was 10 meV per formula unit lower in r²SCAN+rVV10.", "r²SCAN+rVV10": 21.2, "r²SCAN": 21.9, "PBEsol": 22.5, "LDA": 21.4, "HSE06": 21.1}], "agreement": {"margin": 0.2, "all methods": {"on_each_member's_sign": {"agree": 3, "disagree": 0}, "on_each_pair's_order": {"agree": 0, "disagree": 0, "too_close_to_tell": 3}}, "r²SCAN against r²SCAN+rVV10": {"on_each_member's_sign": {"agree": 3, "disagree": 0}, "on_each_pair's_order": {"agree": 2, "disagree": 0, "too_close_to_tell": 1}, "mean_difference": 0.7, "mean_absolute_difference_as_percent_of_the_mean_size": 3.3, "mean_absolute_difference_in_changes_between_members_as_percent_of_their_mean_size": 0.0}, "PBEsol against r²SCAN+rVV10": {"on_each_member's_sign": {"agree": 3, "disagree": 0}, "on_each_pair's_order": {"agree": 0, "disagree": 0, "too_close_to_tell": 3}, "mean_difference": 1.33, "mean_absolute_difference_as_percent_of_the_mean_size": 6.3, "mean_absolute_difference_in_changes_between_members_as_percent_of_their_mean_size": 33.3}, "LDA against r²SCAN+rVV10": {"on_each_member's_sign": {"agree": 3, "disagree": 0}, "on_each_pair's_order": {"agree": 2, "disagree": 0, "too_close_to_tell": 1}, "mean_difference": 0.2, "mean_absolute_difference_as_percent_of_the_mean_size": 0.9, "mean_absolute_difference_in_changes_between_members_as_percent_of_their_mean_size": 0.0}, "HSE06 against r²SCAN+rVV10": {"on_each_member's_sign": {"agree": 3, "disagree": 0}, "on_each_pair's_order": {"agree": 2, "disagree": 0, "too_close_to_tell": 1}, "mean_difference": -0.1, "mean_absolute_difference_as_percent_of_the_mean_size": 0.5, "mean_absolute_difference_in_changes_between_members_as_percent_of_their_mean_size": 0.0}}}, {"quantity": "the polar phase's e33, in C/m²", "methods_and_checks": ["DFT, for one domain at 0 K, from structures that the learned potential PET-MAD proposed. Each functional has its own relaxations. Signs are for an axis along the polarisation, as counted from the fluorite structure. This quantity wasn't checked against measurements in HfO2 or ZrO2."], "members": [{"member": "n = 0 (Hf32O64)", "r²SCAN+rVV10": -1.4, "r²SCAN": -1.27, "PBEsol": -1.34, "LDA": -1.47, "HSE06": -1.3}, {"member": "n = 1 (Hf30Y2O63)", "r²SCAN+rVV10": -1.39, "r²SCAN": -1.24, "PBEsol": -1.29, "LDA": -1.45, "HSE06": -1.2}, {"member": "n = 2 (Hf28Y4O62)", "note": "Its own record lists a doubt. Of two searches for the stress-free polar phase, before any neutral vacancy was added, the less distorted cell was kept, which lay 11% of the way to another phase or variant. The other, at 40%, was 10 meV per formula unit lower in r²SCAN+rVV10.", "r²SCAN": -1.0, "PBEsol": -1.05, "LDA": -1.2, "HSE06": -0.97}]}, {"quantity": "the polar phase's d33 with its plane clamped, in pm/V", "methods_and_checks": ["DFT, for one domain at 0 K, from structures that the learned potential PET-MAD proposed. Each functional has its own relaxations. Signs are for an axis along the polarisation, as counted from the fluorite structure. This quantity wasn't checked against measurements in HfO2 or ZrO2."], "members": [{"member": "n = 0 (Hf32O64)", "r²SCAN+rVV10": -3.42, "r²SCAN": -3.1, "PBEsol": -3.42, "LDA": -3.64, "HSE06": -3.11}, {"member": "n = 1 (Hf30Y2O63)", "r²SCAN+rVV10": -3.55, "r²SCAN": -3.14, "PBEsol": -3.44, "LDA": -3.72, "HSE06": -2.99}, {"member": "n = 2 (Hf28Y4O62)", "note": "Its own record lists a doubt. Of two searches for the stress-free polar phase, before any neutral vacancy was added, the less distorted cell was kept, which lay 11% of the way to another phase or variant. The other, at 40%, was 10 meV per formula unit lower in r²SCAN+rVV10.", "r²SCAN": -2.56, "PBEsol": -2.81, "LDA": -3.08, "HSE06": -2.46}]}, {"quantity": "the tetragonal phase's mean static permittivity", "methods_and_checks": ["DFT, for one domain at 0 K, from structures that the learned potential PET-MAD proposed. Each functional has its own relaxations. Against measurements, the static permittivity of stress-free cells in r²SCAN+rVV10 had errors of −31 to +145% (8 values) in HfO2 and its alloys and −11 to +27% (6 values) in ZrO2 and its alloys."], "members": [{"member": "n = 0 (Hf32O64)", "r²SCAN+rVV10": 79.6, "r²SCAN": 122.1, "PBEsol": 85.4, "LDA": 56.2, "HSE06": 81.3}, {"member": "n = 1 (Hf30Y2O63)", "note": "In r²SCAN and HSE06 the tetragonal cell has distorted with the cell's own period, and only 57 to 65% of the Hf and Zr that could have eight bonds keep them. That can halve its permittivity. The other methods are in a less distorted form. In r²SCAN+rVV10 the tetragonal cell would deform if it were wholly free, so its permittivity is only that of a held cell. The other methods weren't tested for that.", "PBEsol": 64.0, "LDA": 40.4, "HSE06": 45.0}, {"member": "n = 2 (Hf28Y4O62)", "note": "In every method the tetragonal cell has distorted with the cell's own period, and only 38 to 52% of the Hf and Zr that could have eight bonds keep them. That can halve its permittivity.", "r²SCAN+rVV10": 28.3, "r²SCAN": 29.3, "PBEsol": 29.8, "LDA": 32.0, "HSE06": 27.7}]}, {"quantity": "the monoclinic phase's mean static permittivity", "methods_and_checks": ["DFT, for one domain at 0 K, from structures that the learned potential PET-MAD proposed. Each functional has its own relaxations. Against measurements, the static permittivity of stress-free cells in r²SCAN+rVV10 had errors of −31 to +145% (8 values) in HfO2 and its alloys and −11 to +27% (6 values) in ZrO2 and its alloys."], "members": [{"member": "n = 0 (Hf32O64)", "r²SCAN+rVV10": 17.3, "r²SCAN": 17.6, "PBEsol": 18.2, "LDA": 17.5, "HSE06": 17.0}, {"member": "n = 1 (Hf30Y2O63)", "r²SCAN+rVV10": 17.0, "r²SCAN": 17.4, "PBEsol": 18.0, "LDA": 17.2, "HSE06": 16.8}, {"member": "n = 2 (Hf28Y4O62)", "r²SCAN+rVV10": 18.3, "r²SCAN": 20.0, "PBEsol": 20.3, "LDA": 18.3, "HSE06": 17.2}], "agreement": {"margin": 0.2, "all methods": {"on_each_member's_sign": {"agree": 3, "disagree": 0}, "on_each_pair's_order": {"agree": 1, "disagree": 0, "too_close_to_tell": 2}}, "r²SCAN against r²SCAN+rVV10": {"on_each_member's_sign": {"agree": 3, "disagree": 0}, "on_each_pair's_order": {"agree": 2, "disagree": 0, "too_close_to_tell": 1}, "mean_difference": 0.8, "mean_absolute_difference_as_percent_of_the_mean_size": 4.6, "mean_absolute_difference_in_changes_between_members_as_percent_of_their_mean_size": 107.7}, "PBEsol against r²SCAN+rVV10": {"on_each_member's_sign": {"agree": 3, "disagree": 0}, "on_each_pair's_order": {"agree": 2, "disagree": 0, "too_close_to_tell": 1}, "mean_difference": 1.3, "mean_absolute_difference_as_percent_of_the_mean_size": 7.4, "mean_absolute_difference_in_changes_between_members_as_percent_of_their_mean_size": 84.6}, "LDA against r²SCAN+rVV10": {"on_each_member's_sign": {"agree": 3, "disagree": 0}, "on_each_pair's_order": {"agree": 3, "disagree": 0}, "mean_difference": 0.133, "mean_absolute_difference_as_percent_of_the_mean_size": 0.8, "mean_absolute_difference_in_changes_between_members_as_percent_of_their_mean_size": 15.4}, "HSE06 against r²SCAN+rVV10": {"on_each_member's_sign": {"agree": 3, "disagree": 0}, "on_each_pair's_order": {"agree": 1, "disagree": 0, "too_close_to_tell": 2}, "mean_difference": -0.533, "mean_absolute_difference_as_percent_of_the_mean_size": 3.0, "mean_absolute_difference_in_changes_between_members_as_percent_of_their_mean_size": 69.2}}}]}